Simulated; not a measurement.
{"property": "adsorption energy", "adsorbate": "HNEt2", "adsorbate_name": "diethylamine", "adsorbate_formula": "C4H11N", "surface": "bare Rh(111)", "series": ["Adsorption of the secondary amines on bare Rh(111), changing the alkyl groups", "Adsorption of HNEt2 on the close-packed faces of bare metals, changing the metal"], "definition": "The energy of the slab with one adsorbate, less those of the relaxed clean slab and the free adsorbate, so that a negative one means binding. It has no zero-point, thermal or spin–orbit term.", "method": "Plane-wave PAW DFT, with a dipole correction and Gaussian smearing of 0.2 eV, extrapolated to none. r²SCAN+rVV10 relaxed the slabs at a cutoff of 570 eV with a shifted 2×2 mesh, and their energies are single points with a Γ-centred 3×3 mesh. rev-vdW-DF2 and vdW-DF2 each relaxed the lowest structure and its references again, with no search of its own (so a looser form may be lower in it) and with the slab scaled to its own lattice, at 510 eV (570 for vdW-DF2). The free adsorbate is in a box, at Γ with 0.01 eV of smearing, relaxed from a conformer that the learned potential OrbMol chose. The DFT code's cutoffs are the middle of a smooth edge, and its single points have its search for lower electronic states. The slab's runs have no spin, though r²SCAN+rVV10 would lower the clean one's free energy at this smearing by 0.10 eV by making it magnetic, which is probably an artefact.", "slab": "The slab was cut from the bulk crystal, with 4 atomic layers. The lowest 2 are held at the bulk's places. Its cell has 64 Rh, and one adsorbate on one side, which is 1.01 per nm².", "search": "The learned potential PET-MAD with D3 and another learned potential proposed poses from 240 starts and 48 further moves. DFT took a few steps in 10 trials, and went on to relax 4. The search was for the whole molecule, and didn't look for its reactions, whose products may lie much lower. Starts were put in contact, so a barrier may lie between the gas and a structure here.", "known_errors": "Against 16 measured energies of NH₃ and small organic molecules on Cu, Ag, Au and Pt, r²SCAN+rVV10 failed our check. It missed them by 0.22 eV on average (31% of their mean), always binding too strongly, and changes between like cases by 0.22 eV (42%). The other methods' errors in the energies were 11% in rev-vdW-DF2, 34% in vdW-DF2 and 55% in RPBE (4 cases). Against the RPA on its own structures, on Cu, Ru, Mo and TiN, r²SCAN+rVV10 bound molecules more strongly by 0.42 eV on average (44%, in 38 cases), and atoms and radicals by 0.45 eV (12%, in 17). rev-vdW-DF2 did so by 21% and 13%. In 70 random cases, two searches that were at least as thorough as this one differed by over 0.05 eV in five (by up to 1.2 eV, or about 50%), and in a sixth only one of them found a minimum with the molecule whole. So a lower structure is missed in a few per cent or more. In 25 cases, 1.3 to 2 times the area moved the energy by 0.02 eV on average (1%), and 0.19 at most. On ten metallic faces two more held layers moved CO's and O's energies by 0.06 eV on average (2%), and by 0.13 at most.", "adsorption_energy_eV": {"r²SCAN+rVV10": -1.68, "rev-vdW-DF2": -1.45, "vdW-DF2": -1.06}, "agreement": "The 3 functionals agree on the sign. They span 0.62 eV, or 37% of r²SCAN+rVV10's value.", "log10_of_the_desorption_rate_per_s": {"about": "Only an estimate, which takes the binding energy for the barrier. Its prefactor of 1e16 per second is assumed, and could be off by two or three powers of ten. Each 0.1 eV of error in the energy is about another, and r²SCAN+rVV10 mostly binds too strongly, so the true rate is probably higher, and may lie outside the range. A reaction may come first.", "150 °C": {"r²SCAN+rVV10": -4, "range_over_the_functionals": [-4, 3]}, "300 °C": {"r²SCAN+rVV10": 1, "range_over_the_functionals": [1, 7]}}, "in_r²SCAN+rVV10": {"geometry": {"about": "A bond here is a distance within 0.4 Å of the sum of two covalent radii, or 0.3 Å with H.", "binding": "Its N is bonded to 1 Rh of the surface.", "bonds_to_the_surface": {"adsorbate N (which had bonds to 2 C and 1 H) to surface Rh": {"ang": [2.16], "bond_index_ICOBI": [0.36]}}, "height_of_its_lowest_N_over_the_outermost_Rh_ang": 2.29, "its_most_changed_bonds_free_and_adsorbed_ang": {"C–N": [[1.455, 1.489], [1.455, 1.483]], "C–H": [[1.105, 1.092], [1.093, 1.103], [1.105, 1.098], [1.095, 1.1]]}, "angles_free_and_adsorbed_deg": {"at its bonded N": [[109.0, 109.0, 113.2], [106.6, 107.1, 113.6]]}, "largest_move_in_the_slab_but_for_H_ang": {"Rh": 0.14}, "shortest_distance_to_its_periodic_images_ang": 6.29}, "parts_of_the_energy_eV": {"straining_the_slab": 0.09, "straining_the_adsorbate": 0.16, "between_its_periodic_images_without_the_slab": 0.0, "joining_the_two_in_those_shapes": -1.93}, "rVV10's_term_within_the_whole_eV": -0.54, "bader_charges_e": {"net_on_the_adsorbate's_atoms": 0.16, "at_its_closest_bonds_before_and_after": {"adsorbate N (which had bonds to 2 C and 1 H)": [-1.04, -1.0], "surface Rh": [-0.06, 0.12]}}, "dipole_of_the_free_adsorbate_debye": 0.85, "work_function_clean_and_covered_eV": [5.23, 3.89], "d_band_centre_of_the_clean_site_from_the_fermi_level_eV": {"Rh": -1.91}, "other_relaxed_structures": [{"binding": "Its N is bonded to 1 Rh of the surface.", "closest_bonds": ["adsorbate N (which had bonds to 2 C and 1 H) to surface Rh, 2.19 Å"], "energy_from_the_same_zero_eV": -1.64}, {"binding": "2 of its H are each bonded to 1 Rh of the surface.", "closest_bonds": ["adsorbate H (which had bonds to 1 C) to surface Rh, 1.96 Å", "adsorbate H (which had bonds to 1 C) to surface Rh, 1.96 Å"], "energy_from_the_same_zero_eV": -1.18}], "structure": {"about": "In Å, from the slab's nearest atom, with z along the outward normal.", "cell_ang": [[10.714, 0.0, 0.0], [-5.357, 9.279, 0.0], [0.0, 0.0, 27.0]], "adsorbate": ["C 1.26 -1.75 3.08", "C 1.19 -0.25 2.87", "N -0.03 0.20 2.15", "C -1.29 -0.24 2.79", "C -1.44 0.21 4.24", "H 0.52 -2.10 3.81", "H 1.08 -2.29 2.14", "H 2.25 -2.02 3.44", "H 1.25 0.27 3.83", "H 2.04 0.09 2.27", "H -0.02 1.22 2.17", "H -1.37 -1.32 2.69", "H -2.11 0.19 2.19", "H -2.44 -0.05 4.59", "H -0.72 -0.27 4.90", "H -1.32 1.29 4.33"], "nearest_atoms_of_the_slab": ["Rh 0.00 0.00 0.00", "Rh 1.35 -2.33 -0.14", "Rh -2.70 0.01 -0.15", "Rh 2.69 0.01 -0.15", "Rh -1.35 2.35 -0.15", "Rh 1.34 2.34 -0.15", "Rh -1.35 -2.33 -0.15", "Rh 0.00 -4.64 -0.14", "Rh 2.68 -4.63 -0.14", "Rh -4.02 2.33 -0.14", "Rh 4.02 -2.31 -0.14", "Rh 4.02 2.33 -0.14"]}}, "as_the_other_functionals_relaxed_it": {"rev-vdW-DF2": {"lattice_longer_by_percent": 0.6, "bond_from_its_N_to_Rh_ang": 2.18}, "vdW-DF2": {"lattice_longer_by_percent": 4.3, "bond_from_its_N_to_Rh_ang": 2.29}}, "orbital_levels_from_the_vacuum_eV": {"about": "An empty level within 1.2 eV of the vacuum is left out.", "r²SCAN+rVV10": {"free_adsorbate": {"highest_filled": -5.28}}}, "runs_below": "They are those on the slab with its adsorbate, and any that ran out of memory. The references' had like inputs, and are left out with their warnings. The first steps were stopped after six on purpose, which the DFT code can call a failure.", "run_times": ["relaxations with a learned potential, and not DFT (80 atoms): 27 s on one shared H100.", "search for poses with the learned potential PET-MAD-S 1.6.0 and D3 (80 atoms): 1,152 s on 16 vCPUs (AMD EPYC).", "r²SCAN+rVV10 first steps from several poses in the DFT code, 3 runs (80 atoms): 968 to 1,754 s each on 8 vCPUs (Intel Xeon).", "r²SCAN+rVV10 relaxation, 2 runs (80 atoms): 76 to 261 s each on 8 vCPUs (AMD EPYC).", "r²SCAN+rVV10 single point, 3 runs (80 atoms): 302 to 1,327 s each on 8 vCPUs (AMD EPYC, Intel Xeon).", "rev-vdW-DF2 relaxation (80 atoms): 758 s on 8 vCPUs (Intel Xeon).", "rev-vdW-DF2 single point (80 atoms): 202 s on 8 vCPUs (Intel Xeon).", "vdW-DF2 relaxation (80 atoms): 1,315 s on 8 vCPUs (Intel Xeon).", "vdW-DF2 single point (80 atoms): 102 s on 8 vCPUs (AMD EPYC)."]}